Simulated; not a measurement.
{"series": "Ions by the loss of Me from GeMe₄₋ₙFₙ, in the gas", "what_changes": "the number of Me ligands that F replaces, n", "about": "These values are gathered from the members' own records, and the series may have further members that aren't given here. A pair of members is compared in the methods that have both. The methods disagree on it if two put it in opposite orders, each by more than any stated margin, and it's otherwise too close to tell if one is within that margin. Signs are counted likewise. A percentage is null where the mean size is within the margin. Agreement between methods doesn't show that they're right.", "quantities": [{"quantity": "the threshold at 0 K of dissociative attachment, with the electron on what is lost, in eV", "methods_and_checks": ["A threshold is the least energy that an electron has to bring for the parts at rest, with no barrier or resonance calculated, and a negative one means that the step gives out energy. Single points in PySCF, in a triple-zeta basis with diffuse functions (quadruple zeta for CCSD(T)), on ωB97X-D3(BJ) structures, with a shared spin–orbit shift and, unless the value is vertical, zero-point energy. A member may never have been made. Each ion has the lowest form that any start reached. Other isomers weren't searched for, and may lie lower. Thresholds of attachment aren't checked against measurements."], "members": [{"member": "e⁻ + GeMe4 → GeMe3 + CH3⁻", "ωB97M-V": 3.39, "PBE0-D3(BJ)": 3.42, "r²SCAN-D4": 3.3, "B2GP-PLYP-D3(BJ)": 3.45, "CCSD(T)": 3.43}, {"member": "e⁻ + GeMe3F → GeMe2F + CH3⁻", "ωB97M-V": 3.41, "PBE0-D3(BJ)": 3.45, "r²SCAN-D4": 3.33, "B2GP-PLYP-D3(BJ)": 3.48, "CCSD(T)": 3.48}, {"member": "e⁻ + GeMe2F2 → GeMeF2 + CH3⁻", "ωB97M-V": 3.43, "PBE0-D3(BJ)": 3.48, "r²SCAN-D4": 3.35, "B2GP-PLYP-D3(BJ)": 3.53, "CCSD(T)": 3.53}, {"member": "e⁻ + GeMeF3 → GeF3 + CH3⁻", "ωB97M-V": 3.6, "PBE0-D3(BJ)": 3.65, "r²SCAN-D4": 3.52, "B2GP-PLYP-D3(BJ)": 3.71, "CCSD(T)": 3.72}], "agreement": {"margin": 0.05, "all methods": {"on_each_member's_sign": {"agree": 4, "disagree": 0}, "on_each_pair's_order": {"agree": 3, "disagree": 0, "too_close_to_tell": 3}}, "PBE0-D3(BJ) against ωB97M-V": {"on_each_member's_sign": {"agree": 4, "disagree": 0}, "on_each_pair's_order": {"agree": 3, "disagree": 0, "too_close_to_tell": 3}, "mean_difference": 0.0425, "mean_absolute_difference_as_percent_of_the_mean_size": 1.2, "mean_absolute_difference_in_changes_between_members_as_percent_of_their_mean_size": 10.8}, "r²SCAN-D4 against ωB97M-V": {"on_each_member's_sign": {"agree": 4, "disagree": 0}, "on_each_pair's_order": {"agree": 3, "disagree": 0, "too_close_to_tell": 3}, "mean_difference": -0.0825, "mean_absolute_difference_as_percent_of_the_mean_size": 2.4, "mean_absolute_difference_in_changes_between_members_as_percent_of_their_mean_size": 4.6}, "B2GP-PLYP-D3(BJ) against ωB97M-V": {"on_each_member's_sign": {"agree": 4, "disagree": 0}, "on_each_pair's_order": {"agree": 3, "disagree": 0, "too_close_to_tell": 3}, "mean_difference": 0.085, "mean_absolute_difference_as_percent_of_the_mean_size": 2.5, "mean_absolute_difference_in_changes_between_members_as_percent_of_their_mean_size": 27.7}, "CCSD(T) against ωB97M-V": {"on_each_member's_sign": {"agree": 4, "disagree": 0}, "on_each_pair's_order": {"agree": 3, "disagree": 0, "too_close_to_tell": 3}, "mean_difference": 0.0825, "mean_absolute_difference_as_percent_of_the_mean_size": 2.4, "mean_absolute_difference_in_changes_between_members_as_percent_of_their_mean_size": 41.5}}}, {"quantity": "the threshold at 0 K of dissociative ionisation, in eV", "methods_and_checks": ["A threshold is the least energy that an electron has to bring for the parts at rest, with no barrier or resonance calculated, and a negative one means that the step gives out energy. Single points in PySCF, in a triple-zeta basis with diffuse functions (quadruple zeta for CCSD(T)), on ωB97X-D3(BJ) structures, with a shared spin–orbit shift and, unless the value is vertical, zero-point energy. A member may never have been made. Each ion has the lowest form that any start reached. Other isomers weren't searched for, and may lie lower. The check that follows covers only the members that are marked as within it. On 16 measured thresholds of dissociative ionisation (of halomethanes, three hydrides and three carbonyls), ωB97M-V is off by a mean of 0.25 eV (2.1%), which passes the limit of 3% that was set beforehand, as do its trends."], "members": [{"member": "e⁻ + GeMe4 → GeMe3⁺ + CH3 + 2 e⁻", "ωB97M-V": 9.68, "PBE0-D3(BJ)": 9.61, "r²SCAN-D4": 9.53, "B2GP-PLYP-D3(BJ)": 9.65, "CCSD(T)": 9.81}, {"member": "e⁻ + GeMe3F → GeMe2F⁺ + CH3 + 2 e⁻", "ωB97M-V": 10.46, "PBE0-D3(BJ)": 10.4, "r²SCAN-D4": 10.3, "B2GP-PLYP-D3(BJ)": 10.43, "CCSD(T)": 10.58}, {"member": "e⁻ + GeMe2F2 → GeMeF2⁺ + CH3 + 2 e⁻", "ωB97M-V": 11.74, "PBE0-D3(BJ)": 11.69, "r²SCAN-D4": 11.57, "B2GP-PLYP-D3(BJ)": 11.71, "CCSD(T)": 11.81}, {"member": "e⁻ + GeMeF3 → GeF3⁺ + CH3 + 2 e⁻", "ωB97M-V": 13.77, "PBE0-D3(BJ)": 13.73, "r²SCAN-D4": 13.59, "B2GP-PLYP-D3(BJ)": 13.74, "CCSD(T)": 13.79}], "agreement": {"margin": 0.05, "all methods": {"on_each_member's_sign": {"agree": 4, "disagree": 0}, "on_each_pair's_order": {"agree": 6, "disagree": 0}}, "PBE0-D3(BJ) against ωB97M-V": {"on_each_member's_sign": {"agree": 4, "disagree": 0}, "on_each_pair's_order": {"agree": 6, "disagree": 0}, "mean_difference": -0.055, "mean_absolute_difference_as_percent_of_the_mean_size": 0.5, "mean_absolute_difference_in_changes_between_members_as_percent_of_their_mean_size": 0.7}, "r²SCAN-D4 against ωB97M-V": {"on_each_member's_sign": {"agree": 4, "disagree": 0}, "on_each_pair's_order": {"agree": 6, "disagree": 0}, "mean_difference": -0.165, "mean_absolute_difference_as_percent_of_the_mean_size": 1.4, "mean_absolute_difference_in_changes_between_members_as_percent_of_their_mean_size": 0.7}, "B2GP-PLYP-D3(BJ) against ωB97M-V": {"on_each_member's_sign": {"agree": 4, "disagree": 0}, "on_each_pair's_order": {"agree": 6, "disagree": 0}, "mean_difference": -0.03, "mean_absolute_difference_as_percent_of_the_mean_size": 0.3, "mean_absolute_difference_in_changes_between_members_as_percent_of_their_mean_size": 0.0}, "CCSD(T) against ωB97M-V": {"on_each_member's_sign": {"agree": 4, "disagree": 0}, "on_each_pair's_order": {"agree": 6, "disagree": 0}, "mean_difference": 0.085, "mean_absolute_difference_as_percent_of_the_mean_size": 0.7, "mean_absolute_difference_in_changes_between_members_as_percent_of_their_mean_size": 2.8}}}, {"quantity": "the threshold at 0 K of dissociative attachment, with the electron on what remains, in eV", "methods_and_checks": ["A threshold is the least energy that an electron has to bring for the parts at rest, with no barrier or resonance calculated, and a negative one means that the step gives out energy. Single points in PySCF, in a triple-zeta basis with diffuse functions (quadruple zeta for CCSD(T)), on ωB97X-D3(BJ) structures, with a shared spin–orbit shift and, unless the value is vertical, zero-point energy. A member may never have been made. Each ion has the lowest form that any start reached. Other isomers weren't searched for, and may lie lower. Thresholds of attachment aren't checked against measurements."], "members": [{"member": "e⁻ + GeMe4 → GeMe3⁻ + CH3", "ωB97M-V": 2.22, "PBE0-D3(BJ)": 2.24, "r²SCAN-D4": 2.04, "B2GP-PLYP-D3(BJ)": 2.24, "CCSD(T)": 2.22}, {"member": "e⁻ + GeMe3F → GeMe2F⁻ + CH3", "ωB97M-V": 1.7, "PBE0-D3(BJ)": 1.74, "r²SCAN-D4": 1.56, "B2GP-PLYP-D3(BJ)": 1.74, "CCSD(T)": 1.75}, {"member": "e⁻ + GeMe2F2 → GeMeF2⁻ + CH3", "ωB97M-V": 0.96, "PBE0-D3(BJ)": 1.03, "r²SCAN-D4": 0.87, "B2GP-PLYP-D3(BJ)": 1.03, "CCSD(T)": 1.07}, {"member": "e⁻ + GeMeF3 → GeF3⁻ + CH3", "ωB97M-V": -0.16, "PBE0-D3(BJ)": -0.08, "r²SCAN-D4": -0.22, "B2GP-PLYP-D3(BJ)": -0.08, "CCSD(T)": 0.0}], "agreement": {"margin": 0.05, "all methods": {"on_each_member's_sign": {"agree": 3, "disagree": 0, "too_close_to_tell": 1}, "on_each_pair's_order": {"agree": 6, "disagree": 0}}, "PBE0-D3(BJ) against ωB97M-V": {"on_each_member's_sign": {"agree": 4, "disagree": 0}, "on_each_pair's_order": {"agree": 6, "disagree": 0}, "mean_difference": 0.0525, "mean_absolute_difference_as_percent_of_the_mean_size": 4.2, "mean_absolute_difference_in_changes_between_members_as_percent_of_their_mean_size": 2.7}, "r²SCAN-D4 against ωB97M-V": {"on_each_member's_sign": {"agree": 4, "disagree": 0}, "on_each_pair's_order": {"agree": 6, "disagree": 0}, "mean_difference": -0.118, "mean_absolute_difference_as_percent_of_the_mean_size": 9.3, "mean_absolute_difference_in_changes_between_members_as_percent_of_their_mean_size": 5.2}, "B2GP-PLYP-D3(BJ) against ωB97M-V": {"on_each_member's_sign": {"agree": 4, "disagree": 0}, "on_each_pair's_order": {"agree": 6, "disagree": 0}, "mean_difference": 0.0525, "mean_absolute_difference_as_percent_of_the_mean_size": 4.2, "mean_absolute_difference_in_changes_between_members_as_percent_of_their_mean_size": 2.7}, "CCSD(T) against ωB97M-V": {"on_each_member's_sign": {"agree": 3, "disagree": 0, "too_close_to_tell": 1}, "on_each_pair's_order": {"agree": 6, "disagree": 0}, "mean_difference": 0.08, "mean_absolute_difference_as_percent_of_the_mean_size": 6.3, "mean_absolute_difference_in_changes_between_members_as_percent_of_their_mean_size": 6.9}}}]}